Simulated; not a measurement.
{"formula": "SrY2Se4", "space_group": "Cmcm", "property": "refractive index and optical absorption", "method": {"name": "r²SCAN+rVV10 by independent particles, moved to HSE06's gap, without excitons, local fields, phonons or spin–orbit coupling", "program": "dft", "known_error": "In our tests on 54 crystals with direct gaps over 1.2 eV, it missed the refractive index measured below the gap by 3% on average, while Abbe numbers were about a quarter too high, and absorption near the edge was often only half the measured."}, "notes": ["The onsets share the error of HSE06's gap. In our tests on 150 semiconductors to which it gave 1 to 4 eV, HSE06 missed the measured gap by 0.3 eV on average, and was up to about 1 eV too narrow in ionic ones.", "Coordinates of k are in the reciprocal axes of the conventional cell.", "The remaining notes are on the crystal's structure and ground state.", "The gap in r²SCAN+rVV10 is typically 20 to 30% too narrow, by our tests."], "caution": "Some of these results are doubtful; see the notes after them.", "structure": {"cell": {"a": 4.111, "b": 13.48, "c": 13.97}, "sites": [["Sr", "4c", 0, 0.1124, 0.25], ["Y", "8f", 0, 0.3655, 0.0687], ["Se", "4a", 0, 0, 0], ["Se", "4c", 0, 0.4478, 0.25], ["Se", "8f", 0, 0.2712, 0.616]], "relaxed_in": "r²SCAN+rVV10", "starting_structure": "a calculated one from the Alexandria database"}, "values": {"refractive_index_at_long_wavelengths": 2.48, "electronic_permittivity": 6.15, "refractive_index_at_589_nm": 2.68, "refractive_index_at_589_nm_by_polarisation": {"along a": 2.71, "along b": 2.68, "along c": 2.64}, "birefringence_at_long_wavelengths": 0.029, "birefringence_at_589_nm": 0.064, "abbe_number": null, "onset_of_direct_absorption_at_1_per_μm_eV": 2.45, "onset_above_band_gap_eV": 0.68, "onset_of_direct_absorption_at_10_per_μm_eV": 3.25, "direct_absorption_at_589_nm_per_μm": 0, "efficiency_of_an_ideal_solar_cell_0.5_μm_thick_by_direct_absorption_percent": 9.5}, "ground_state": {"method": "r²SCAN+rVV10", "program": "dft", "energy_above_hull_meV_per_atom": 13, "magnetic_order": "none"}, "notes_on_the_results": {"notes": ["Every transition is moved up by 0.45 eV, which makes the least direct gap 2.17 eV, as in HSE06. The band gap in HSE06 is 1.77 eV, and without phonons nothing is absorbed between the two.", "The transition across r²SCAN+rVV10's least direct gap, at a point near k = (0, 0.74, 0), is forbidden or nearly so: its Kane energy 2|p|²/m is under 0.01 eV. The first transition at that point whose mean Kane energy is 1 eV or more lies 0.96 eV higher.", "Some polarisation reaches 1 per μm at 2.36 eV, and at 2.85 eV all of them do, a spread of 0.49 eV. By axis, it is first reached at 2.48 eV along a, 2.36 eV along b and 2.85 eV along c.", "Up to 9 eV, the mean ε₂, smoothed by 0.1 eV, has peaks of 10 at 4.4 eV and 8.0 at 7.2 eV.", "The mean index rises by 0.1882 from 656 to 486 nm, for an Abbe number of 8.9, which doesn't count, since the crystal absorbs at or near those wavelengths.", "Sunlight (AM1.5G) offers 20.5 mA/cm² above the band gap of 1.77 eV, of which a film 500 nm thick on a mirror, with no reflection at its front, absorbs 7.2 by direct transitions. With only the radiative loss of a perfect absorber with that gap, a film's efficiency would be 9.5%. With so indirect a gap a real film also absorbs with a phonon's help, as silicon does, and could be far more efficient.", "Spin–orbit coupling, which is left out, narrows the band gap by 0.08 eV, and may move the onsets by as much. The absorption at 589 nm could then be much stronger.", "The remaining notes are on the crystal's structure and ground state.", "The crystal lies 13 meV per atom above another structure of this formula, one from the Materials Project in space group Pnma."]}, "run_times": {"this_property": ["HSE06 single point with band energies (14 atoms, 40 k-points, bands at 3 k-points): 47 s on 32 vCPUs (Intel Xeon).", "r²SCAN+rVV10 single point with independent-particle optics, 2 runs (14 atoms, 48 k-points): 39 s (1 k-point for the optics, 56 empty bands) and 10 min (100 empty bands, k·p interpolation between the k-points) on 4 vCPUs (AMD EPYC).", "Together these used 68 vCPU-minutes."]}}